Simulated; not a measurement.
{"compound": "W(C8H10O2)(CO)3", "formula": "C11H10O5W", "g_per_mol": 406.0, "ligands_with_charges_guessed_from_their_bond_lengths": {"C8H10O2": "COc1cccc(OC)c1, bound by 6 C in the start", "CO": "[C-]#[O+], bound by 1 C in the start"}, "crystal": "This packing is hypothetical. The start is the measured structure of Cr(C8H10O2)(CO)3 (at 273 K, Zeller et al., 2004, doi:10.1107/S1600536804005914; COD 2203491), with its Cr replaced by W. A real crystal of the compound, if there is one, may pack or join in another way, which would probably make it less volatile. As it's used here, it's in Pnma and is made of molecules, with 8 C11H10O5W in a primitive cell.", "method": "Plane-wave PAW DFT in VASP 6.6.1, at 520 eV, without spin–orbit coupling. rev-vdW-DF2 relaxed the crystal, with its cell and in its starting symmetry unless a mode at Γ proved clearly unstable, and the free molecule. r²SCAN-D4, r²SCAN+rVV10 and, in all but the dearest crystals, PBE0-D4 are single points on those structures. The compound is taken to stay this crystal and to evaporate whole: melting, other crystal forms, the loss of a ligand and decomposition weren't calculated, so a value doesn't show that it can be sublimed. Each molecule is in a cube that keeps it over 9 Å from its images, with a dipole correction. The crystal's k-mesh is 2×2×2 for its energies, in a primitive cell of 11.9×13.7×13.9 Å, and repeats over at least 10.5 Å for its relaxation. PBE0's exact exchange is cut off at 7 Å in both phases. No larger or smaller molecule was tried in the vapour. Its vibrations weren't calculated, so it has no vapour pressure, and the crystal's stability is untested.", "known_errors": ["In a check against measurements, rev-vdW-DF2 met our marks for enthalpies and temperatures, but missed our mark for changes between like compounds. They're mostly halides, carbonyls, cyclopentadienyls and β-diketonates, with no amide or alkoxide. Some vibrations, single points and gases' shapes were redone after its first scores.", "On 69 measured crystals the enthalpy's mean error was 13% in rev-vdW-DF2, 13% in r²SCAN-D4, 19% in r²SCAN+rVV10 and 11% in PBE0-D4, with biases of +8%, +3%, +17% and +3%. Part of that is the measurements', as two of one compound differ by 13% on average, in the 39 that have several. In rev-vdW-DF2 the change between 92 like pairs was off by 14 kJ/mol (81% of its mean size), with the right sign in 40 of the 53 changes of 10 kJ/mol or more.", "On 29, the kelvins at which a measured pressure is reached were off by 8%, 12%, 8% and 12%, in that order of methods, and the pressures by a mean 1.0, 1.6, 1.0 and 1.7 powers of ten. For the 16 metal-organics, hypothetical packings included, log10 of the calculated pressure over the measured one averaged +1.2, +1.9, +0.1 and +2.4, and 9 M(acac)3's entropies of sublimation were 12 to 20% too high, which r²SCAN+rVV10's high enthalpies offset.", "Hypothetical packings were off by 24% in 25 enthalpies and 15% in 6 temperatures, in rev-vdW-DF2. The worst temperature, ZrBr4's, was off by -44%.", "A second DFT program, our DFT code, repeated 44 early crystals' static energies on the same structures. It differed by a mean 1.5% in r²SCAN+rVV10, but was always lower in rev-vdW-DF2: by 4 to 7% for compounds with carbon, and by up to 18% for halides.", "In small crystals, 680 eV (six tested) or finer grids (five) moved the static energies by 0.6% at most. Another 3 Å on the least vacuum and the mesh's least repeat (eleven) moved them by up to 0.3%, or 2% in SbI3. A larger cell for the vibrations moved six crystals' entropies by up to 1.6%, and their lowest optical modes by up to 7%, but in 39 whose first cell had forces of over 0.04 eV/Å it moved the entropy by up to 6%, and in 17 of those a low mode by 10 to 58%. ", "For a random 30 early molecules of over 35 atoms, a longer search of the gas's shapes, from another seed, gained at most 0.6 kJ/mol (0.3% of the static energy). "], "spin": {"net_unpaired_electrons": "0", "about": "No other spin of the crystal's own molecule was calculated."}, "sublimation": [{"change": "W(C8H10O2)(CO)3, crystal → W(C8H10O2)(CO)3, gas", "static_energy_kJ_per_mol": {"rev-vdW-DF2": 132.8, "r²SCAN-D4": 128.4, "r²SCAN+rVV10": 145.3, "PBE0-D4": 123.9, "range": "21.4 kJ/mol, 16% of their mean size"}, "enthalpy_at_298_K_kJ_per_mol_guessed_as_2RT_less": {"rev-vdW-DF2": 127.9, "r²SCAN-D4": 123.5, "r²SCAN+rVV10": 140.3, "PBE0-D4": 118.9, "range": "21.4 kJ/mol, 17% of their mean size"}}], "parts_of_the_first_static_energy_kJ_per_mol": {"parting_the_rigid_molecules_in_rev-vdW-DF2": 137.5, "their_relaxing_in_the_gas_in_rev-vdW-DF2": -4.6, "the_D4_term_of_r²SCAN-D4": 60.1, "the_D4_term_of_PBE0-D4": 104.4}, "in_rev-vdW-DF2": {"mean_bonds_Å": {"relaxed_crystal": {"W–C": 2.257}, "gas": {"W–C": 2.244}}, "crystal": {"density_g_per_cm3": 2.392, "short_contacts_between_molecules_Å": {"O···H": 2.22, "C···H": 2.61, "C···C": 3.24, "W···C": 4.19}, "space_group": "Pnma", "hall_symbol": "-P 2ac 2n", "cell_Å_and_degrees": [11.871, 13.888, 13.68, 90.0, 90.0, 90.0], "fractional_sites": "W 0.1779 0.2500 0.2210; W 0.0710 0.7500 0.2134; O 0.0238 0.2500 0.4066; O 0.3198 0.0875 0.3216; O 0.2612 0.0820 0.0506; O 0.2255 0.7500 0.0275; O 0.9353 0.9154 0.1117; O 0.9886 0.9176 0.3883; C 0.0820 0.2500 0.3366; C 0.2670 0.1505 0.2859; C 0.2127 0.9891 0.0729; C 0.0274 0.2500 0.1101; C 0.0827 0.1603 0.0957; C 0.2568 0.2500 0.0590; C 0.1983 0.1612 0.0681; C 0.1673 0.7500 0.0976; C 0.9852 0.8512 0.1479; C 0.0353 0.0111 0.3659; C 0.2205 0.7500 0.3230; C 0.1656 0.8398 0.3387; C 0.9920 0.7500 0.3767; C 0.0506 0.8388 0.3682; H 0.2805 0.9370 0.0606; H 0.1862 0.9867 0.1501; H 0.1412 0.9739 0.0242; H 0.9386 0.2500 0.1306; H 0.0357 0.0935 0.1046; H 0.3465 0.2500 0.0425; H 0.9697 0.0629 0.3862; H 0.1122 0.0245 0.4088; H 0.0533 0.0165 0.2870; H 0.3091 0.7500 0.3013; H 0.2127 0.9067 0.3306; H 0.9044 0.7500 0.4003"}, "gas": {"W(C8H10O2)(CO)3": {"search": "The learned potential OrbMol-v2 relaxed 40 shaken starts, with any groups turned, and no other isomer tried. DFT relaxed the shape that it has in the crystal's start, and the potential's lowest. The second ended lower, by 0.8 kJ/mol. One ring was then turned halfway to its next atom and it was relaxed again, which gained under 0.3 kJ/mol, if anything.", "ligand_atoms_at_bonding_distance": "W has 9 C", "dipole_D": 7.06, "structure_Å": "W 0.310 -0.075 0.199; O 2.657 -0.515 -1.842; O 2.444 0.359 2.460; O 0.239 -3.127 0.942; O -2.932 -1.205 0.126; O -0.424 1.503 -2.762; C 1.796 -0.383 -1.056; C 1.660 0.174 1.605; C 0.308 -1.990 0.657; C -3.277 -1.693 1.433; C 0.593 2.486 -3.021; C -0.856 1.777 0.923; C -1.737 0.681 1.149; C -0.405 2.119 -0.384; C -1.587 0.132 -1.255; C -2.100 -0.140 0.045; C -0.780 1.284 -1.474; H -3.861 -2.602 1.259; H -2.368 -1.937 2.006; H -3.891 -0.959 1.979; H 0.791 2.421 -4.096; H 1.509 2.250 -2.458; H 0.236 3.497 -2.772; H -0.559 2.401 1.766; H -2.094 0.470 2.154; H 0.236 2.985 -0.527; H -1.860 -0.508 -2.093"}}}, "run_times": ["r²SCAN single point on a molecule, to choose its spin, in VASP (27 atoms): 71 s on 16 vCPUs (AMD EPYC).", "rev-vdW-DF2 relaxation of a crystal and its cell in VASP (216 atoms): 2,147 s on 32 vCPUs (AMD EPYC).", "single points on a crystal, up to r²SCAN+rVV10, in VASP (216 atoms): 872 s on 32 vCPUs (AMD EPYC).", "single points on a crystal, up to PBE0, in VASP (216 atoms): 16,659 s on 32 vCPUs (AMD EPYC).", "rev-vdW-DF2 single point on a molecule in its crystal's shape, in VASP, 2 runs (27 atoms): 138 to 171 s each on 16 vCPUs (AMD EPYC, Intel Xeon).", "a search of a molecule's shapes, with the learned potential OrbMol-v2 (27 atoms): 121 s on 8 vCPUs (AMD EPYC).", "rev-vdW-DF2 relaxation of a molecule in VASP, 3 runs (27 atoms): 1,284 to 1,927 s each on 16 vCPUs (AMD EPYC).", "single points on a molecule, up to r²SCAN+rVV10, in VASP (27 atoms): 329 s on 16 vCPUs (AMD EPYC).", "single points on a molecule, up to PBE0, in VASP (27 atoms): 209 s on 16 vCPUs (AMD EPYC)."]}